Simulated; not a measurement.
{"formula": "CaScSi2", "space_group": "Amm2", "property": "Bader charges", "method": {"name": "r²SCAN, with Bader's analysis of the density", "program": "our DFT code", "known_error": "In our tests on over 100 crystals, our DFT code's and VASP's mean charges of an element differed by 0.01 e in the median, and by about 0.3 e at most, in perchlorates, where our DFT code's match a calculation with all the electrons."}, "notes": ["A Bader charge is not an oxidation state: in a salt it's usually smaller, and in an alloy it also counts how the atoms share the space.", "Our own script averages the atoms' charges, and gives any maximum of the density on a bond between two like atoms of a non-metal or metalloid to those atoms.", "Electrons between the atoms, as in an electride, count as an atom's unless the density has a maximum there."], "values": {"mean_charges_e": {"Ca": 1.29, "Sc": 1.46, "Si": -1.38}, "mean_basin_volumes_Å3": {"Ca": 13.5, "Sc": 13.4, "Si": 27.9}}, "structure": {"cell": {"a": 3.758, "b": 4.215, "c": 10.439}, "sites": [["Ca", "2a", 0, 0, 0], ["Sc", "2b", 0.5, 0, 0.2772], ["Si", "2a", 0, 0, 0.7228], ["Si", "2b", 0.5, 0, 0.5763]], "relaxed_in": "r²SCAN", "starting_structure": "a calculated one from the Open Quantum Materials Database"}, "ground_state": {"method": "r²SCAN", "program": "our DFT code", "energy_above_hull_meV_per_atom": 107, "magnetic_order": "none"}, "run_times": {"this_property": ["Our DFT code, r²SCAN single point with Bader charges (4 atoms, 2,688 k-points): 20 s on 4 vCPUs (AMD EPYC)."]}}